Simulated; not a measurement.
{"material": "amorphous SiO₂/largely crystalline HfO₂ with an oxide layer of 50% Gd and 50% Sm", "family": "dipole layers between amorphous silica and largely crystalline hafnia", "design": {"dopant": "Sm", "codopant": "Gd", "share": 50}, "added_cations_1e14_per_cm2": {"Gd": 3.63, "Sm": 3.63}, "method": "Learned potentials made this structure. NEP89 quenched the two films, and PET-MAD relaxed them, and then, with every mass set to 25 u, melted the middle of the stack at 5000 K, held it at 3200 K for 4.5 ps, cooled it to 1400 K in 9 ps and then to 100 K, and relaxed it. r²SCAN in VASP at 420 eV (PAW, Γ point, dipole correction) then relaxed it for up to 12 steps, towards 0.12 eV/Å. Atoms tagged 0 stayed where the potentials put them, and those tagged 2 moved as one body. A threshold shift is the vacuum step of a blank, which is the same stack with a layer of HfO₂, less this stack's. The learned potential is poor for open 4f shells, so it melted Y in place of Gd, and only the DFT relaxation tells the two apart. There Gd is trivalent, with its 4f electrons held in the core, so their levels are left out of the gap. The learned potential is poor for open 4f shells, so it melted Y in place of Sm, and only the DFT relaxation tells the two apart. There Sm is trivalent, with its 4f electrons held in the core, so their levels are left out of the gap. Our DFT code has no PAW file of Eu, Gd or Yb with 4f in the core, so VASP calculated these cells. The undoped ones are our DFT code's.", "check_against_measurements": "This method missed its check: for six elements, differences between mean shifts were 0.32 V off, where 0.25 was allowed and predicting no change gives 0.44. That supports a large change's direction, and not its size. The other quantities are unchecked. Measured with Gd alone, in other stacks: about −0.35 V from a cap of unknown dose, though +0.11 V without the gate's silicon overlayer (Caraveo-Frescas et al., Applied Physics Letters, 2012). No measured shift was compared for Sm.", "limits": "There is no silicon channel, gate metal or fixed charge, and the layer was put at the interface by hand. The potentials have no explicit long-range electrostatics. PET-MAD's energies favour large dipoles more than r²SCAN's do, so it probably exaggerates differences between layers. The slab's free faces can set its gap. The melt's height is fixed by an assumed volume for each oxide, which the added thickness mostly repeats.", "note": "This is one small glass. Its step scatters from glass to glass by 0.6 to 1.2 V, depending on the layer, so only the mean of many is a prediction. A state's shares are of its weight inside VASP's PAW spheres, and another division would give other shares.", "caution": "Some of these results are doubtful; see the notes after them.", "zero_of_the_shifts": "The blank only adds HfO₂ to HfO₂, which should shift nothing, yet its vacuum step lies 0.26 ± 0.05 V from that of the stack with no layer, for an unknown cause. So the zero of these shifts is unsure by about that much, and those from the blank were mostly more negative than the measured ones.", "threshold_shift_of_all_cells_V": {"mean": -0.564, "standard_error": 0.083, "cells": 127, "mean_from_the_stack_with_no_layer": -0.296}, "r2SCAN": {"vacuum_step_hafnia_less_silica_eV": -1.573, "slab_gap_eV": 3.874, "highest_filled_state_shares": {"Si": 0.0, "O": 0.95, "Hf": 0.03, "Gd": 0.01, "Sm": 0.01}, "lowest_empty_state_shares": {"Si": 0.0, "O": 0.14, "Hf": 0.84, "Gd": 0.01, "Sm": 0.02}, "threshold_shift_V": -0.519, "largest_force_left_eV_per_angstrom": 0.178, "dopants": {"Gd": {"effective_coordination_number": 5.17, "oxygen_bond_angstrom": 2.285, "share_of_its_oxygens_on_Si": 0.24, "share_of_its_oxygens_on_Hf": 0.71}, "Sm": {"effective_coordination_number": 4.67, "oxygen_bond_angstrom": 2.279, "share_of_its_oxygens_on_Si": 0.43, "share_of_its_oxygens_on_Hf": 0.57}}, "Si_O_Si_bridges": 42, "oxygens_on_one_Si": 12, "O_O_bonds": 0}, "structure_from_the_learned_potentials": {"cell_angstrom": [10.5, 10.5, 29.0], "elements": "Si O Si Si Si O O O O Si O O Si O O O O O Si O O Si O O Si Si O Si O Si O O O O Si O O Si O Si O O O Si Si O Si Si Si O Si O O O Si O O O O O O O O Si O O O O O Si O O O Hf Hf Hf Hf Hf Hf O Hf O Hf O O O O O Hf Hf O O O O Hf O O O Hf O O O O O Hf O O O O Hf Hf Hf Hf O O O O O O O O Hf O Hf O O O Hf O O O O Hf O O O O Hf O Hf O O Hf O O Gd Gd Sm O O O O O O Sm O O Sm Gd O O Sm Gd O", "tags": "11110110001110111110001100100110001001000111100100111100011001000011011112122121111121212221122221111212121121221211221111211221112211222222122211111111111111111111", "positions_angstrom": [[0.932, 3.887, 15.926], [4.408, 5.418, 14.978], [10.256, 9.848, 12.387], [2.233, 7.123, 9.287], [8.864, 7.868, 6.163], [0.075, 5.81, 12.042], [1.334, 5.82, 9.68], [5.533, 2.681, 6.5], [7.373, 4.471, 5.86], [2.384, 2.802, 8.716], [6.882, 7.038, 11.63], [9.468, 4.503, 10.02], [6.027, 5.611, 11.369], [10.433, 10.126, 8.391], [4.395, 10.148, 10.313], [9.063, 1.4, 9.628], [0.361, 0.247, 11.156], [3.465, 1.894, 9.487], [8.238, 7.449, 9.2], [9.747, 3.645, 5.212], [7.304, 3.575, 8.305], [9.928, 2.061, 5.592], [7.541, 8.722, 9.924], [3.371, 9.544, 12.626], [4.35, 5.27, 8.62], [6.373, 3.944, 7.011], [2.437, 7.916, 10.722], [0.784, 9.171, 7.379], [3.167, 4.187, 8.501], [4.432, 6.535, 13.79], [2.889, 7.13, 13.408], [6.188, 0.344, 5.482], [8.029, 0.079, 7.327], [1.421, 7.861, 8.065], [10.405, 5.795, 10.479], [2.064, 2.247, 7.253], [4.922, 0.519, 7.834], [4.698, 10.279, 11.896], [10.311, 8.581, 6.242], [8.949, 4.845, 5.993], [3.718, 6.763, 8.7], [1.529, 2.589, 15.1], [2.056, 5.046, 16.318], [8.424, 4.664, 8.801], [4.774, 0.949, 9.388], [1.906, 10.106, 6.696], [2.13, 1.106, 6.119], [10.417, 1.733, 10.552], [5.07, 1.144, 6.334], [5.334, 5.141, 7.352], [7.327, 8.599, 11.54], [6.177, 9.579, 12.145], [6.085, 1.583, 10.001], [7.536, 5.978, 9.176], [7.746, 10.481, 5.721], [3.649, 1.097, 5.536], [9.071, 6.394, 5.488], [5.195, 5.197, 10.008], [6.997, 4.4, 11.699], [9.815, 1.931, 7.221], [0.899, 1.515, 5.121], [3.477, 0.493, 18.298], [9.45, 4.824, 7.55], [9.256, 0.728, 8.16], [8.181, 7.773, 7.648], [7.981, 8.925, 5.282], [8.779, 9.128, 12.187], [9.715, 2.487, 11.784], [8.751, 1.072, 5.004], [2.407, 8.25, 12.303], [9.668, 7.173, 9.911], [1.044, 2.546, 9.689], [7.849, 7.41, 17.386], [6.984, 9.118, 23.567], [6.05, 7.649, 18.569], [8.734, 6.534, 22.468], [5.231, 1.282, 22.465], [3.46, 5.382, 19.949], [5.232, 6.532, 22.469], [5.186, 1.258, 20.34], [6.76, 4.76, 19.799], [0.833, 8.608, 12.71], [7.113, 7.862, 15.466], [0.056, 3.564, 17.251], [1.73, 10.413, 23.936], [2.308, 3.777, 19.639], [10.487, 5.125, 21.988], [3.484, 6.174, 18.061], [10.483, 9.121, 23.568], [1.732, 6.532, 22.472], [10.479, 10.375, 21.983], [0.162, 8.836, 19.519], [4.083, 3.052, 17.476], [3.48, 10.37, 21.981], [10.483, 3.868, 23.569], [6.984, 2.395, 22.177], [1.73, 2.719, 23.993], [8.234, 3.72, 19.046], [9.062, 2.145, 17.885], [5.099, 9.184, 19.472], [8.58, 0.871, 20.334], [8.734, 7.97, 23.995], [1.928, 6.545, 20.378], [5.232, 10.411, 23.938], [6.764, 0.146, 19.691], [10.484, 7.651, 22.177], [2.523, 8.543, 17.865], [10.029, 0.285, 17.843], [8.73, 10.411, 23.942], [3.764, 9.814, 16.774], [8.734, 1.283, 22.467], [3.483, 9.118, 23.566], [9.208, 7.614, 18.949], [1.732, 7.972, 23.996], [5.001, 3.827, 19.922], [8.55, 6.229, 20.221], [6.984, 10.368, 21.982], [3.482, 7.644, 22.18], [5.337, 6.462, 20.272], [2.203, 10.159, 15.556], [6.035, 5.496, 17.945], [4.354, 4.86, 16.856], [10.482, 2.403, 22.174], [3.672, 2.249, 19.296], [8.028, 9.586, 15.367], [6.983, 7.645, 22.178], [8.729, 5.161, 23.939], [1.583, 6.888, 17.242], [7.572, 8.781, 19.44], [5.368, 8.426, 16.861], [5.232, 2.719, 23.992], [3.479, 5.118, 21.986], [0.001, 0.336, 19.829], [7.169, 1.084, 17.932], [6.98, 5.119, 21.984], [3.482, 2.396, 22.178], [5.23, 5.16, 23.942], [3.481, 3.867, 23.569], [8.734, 2.719, 23.995], [1.73, 1.284, 22.464], [1.927, 0.856, 20.327], [5.233, 7.97, 23.992], [6.983, 3.867, 23.567], [1.732, 5.162, 23.948], [4.813, 5.779, 12.431], [6.965, 0.952, 15.457], [2.995, 9.338, 19.948], [10.306, 6.546, 14.003], [0.485, 7.793, 15.862], [10.406, 4.521, 14.809], [7.574, 1.976, 13.648], [5.449, 7.684, 14.271], [10.446, 2.31, 19.377], [4.734, 0.622, 15.544], [3.082, 1.143, 14.25], [9.013, 1.752, 15.906], [10.322, 0.286, 13.716], [0.066, 4.408, 19.648], [10.42, 10.02, 15.839], [8.297, 6.815, 14.418], [0.078, 6.228, 18.288], [7.307, 2.363, 11.517], [9.668, 2.529, 13.962], [4.636, 1.2, 12.63]]}, "structure_after_r2SCAN": {"cell_angstrom": [10.5, 10.5, 29.0], "elements": "Si O Si Si Si O O O O Si O O Si O O O O O Si O O Si O O Si Si O Si O Si O O O O Si O O Si O Si O O O Si Si O Si Si Si O Si O O O Si O O O O O O O O Si O O O O O Si O O O Hf Hf Hf Hf Hf Hf O Hf O Hf O O O O O Hf Hf O O O O Hf O O O Hf O O O O O Hf O O O O Hf Hf Hf Hf O O O O O O O O Hf O Hf O O O Hf O O O O Hf O O O O Hf O Hf O O Hf O O Gd Gd Sm O O O O O O Sm O O Sm Gd O O Sm Gd O", "tags": "11110110001110111110001100100110001001000111100100111100011001000011011112122121111121212221122221111212121121221211221111211221112211222222122211111111111111111111", "positions_angstrom": [[0.799, 3.703, 16.029], [4.303, 5.412, 15.081], [10.251, 9.752, 12.389], [2.224, 7.096, 9.266], [8.864, 7.868, 6.163], [0.126, 5.735, 12.016], [1.328, 5.781, 9.629], [5.533, 2.681, 6.5], [7.373, 4.471, 5.86], [2.384, 2.802, 8.716], [6.829, 7.009, 11.641], [9.466, 4.463, 10.013], [6.004, 5.568, 11.401], [10.433, 10.126, 8.391], [4.366, 10.114, 10.305], [9.068, 1.384, 9.64], [0.324, 0.173, 11.159], [3.45, 1.876, 9.489], [8.246, 7.431, 9.195], [9.747, 3.645, 5.212], [7.304, 3.575, 8.305], [9.928, 2.061, 5.592], [7.552, 8.696, 9.936], [3.36, 9.45, 12.602], [4.35, 5.27, 8.62], [6.373, 3.944, 7.011], [2.424, 7.856, 10.711], [0.784, 9.171, 7.379], [3.167, 4.187, 8.501], [4.38, 6.463, 13.83], [2.866, 7.032, 13.376], [6.188, 0.344, 5.482], [8.029, 0.079, 7.327], [1.421, 7.861, 8.065], [10.418, 5.747, 10.458], [2.064, 2.247, 7.253], [4.922, 0.519, 7.834], [4.677, 10.217, 11.89], [10.311, 8.581, 6.242], [8.949, 4.845, 5.993], [3.718, 6.763, 8.7], [1.388, 2.389, 15.241], [1.948, 4.823, 16.436], [8.422, 4.656, 8.801], [4.743, 0.917, 9.383], [1.906, 10.106, 6.696], [2.13, 1.106, 6.119], [10.434, 1.689, 10.569], [5.07, 1.144, 6.334], [5.334, 5.141, 7.352], [7.31, 8.55, 11.543], [6.172, 9.55, 12.126], [6.059, 1.549, 9.97], [7.532, 5.968, 9.177], [7.746, 10.481, 5.721], [3.649, 1.097, 5.536], [9.071, 6.394, 5.488], [5.162, 5.198, 10.036], [7.029, 4.394, 11.689], [9.815, 1.931, 7.221], [0.899, 1.515, 5.121], [3.304, 0.277, 18.306], [9.45, 4.824, 7.55], [9.256, 0.728, 8.16], [8.181, 7.773, 7.648], [7.981, 8.925, 5.282], [8.774, 9.009, 12.224], [9.782, 2.431, 11.833], [8.751, 1.072, 5.004], [2.384, 8.157, 12.294], [9.668, 7.134, 9.921], [1.05, 2.509, 9.701], [7.699, 7.212, 17.492], [6.766, 8.804, 23.632], [5.902, 7.41, 18.662], [8.516, 6.22, 22.533], [5.013, 0.968, 22.531], [3.292, 5.091, 20.022], [5.014, 6.218, 22.534], [4.99, 0.975, 20.394], [6.608, 4.521, 19.857], [0.823, 8.523, 12.688], [6.966, 7.636, 15.568], [-0.142, 3.366, 17.306], [1.512, 10.099, 24.002], [2.214, 3.466, 19.598], [10.269, 4.812, 22.054], [3.316, 5.949, 18.178], [10.265, 8.807, 23.633], [1.514, 6.218, 22.538], [10.261, 10.061, 22.049], [0.042, 8.588, 19.581], [4.065, 2.871, 17.459], [3.262, 10.056, 22.047], [10.265, 3.555, 23.635], [6.766, 2.082, 22.243], [1.512, 2.405, 24.058], [8.017, 3.442, 19.079], [8.888, 1.884, 17.938], [4.934, 8.96, 19.458], [8.38, 0.613, 20.435], [8.516, 7.656, 24.06], [1.657, 6.105, 20.452], [5.014, 10.097, 24.004], [6.592, -0.111, 19.76], [10.266, 7.337, 22.243], [2.383, 8.31, 17.866], [9.796, -0.003, 17.942], [8.512, 10.098, 24.008], [3.666, 9.564, 16.816], [8.516, 0.969, 22.532], [3.265, 8.805, 23.631], [9.045, 7.397, 19.038], [1.514, 7.658, 24.061], [4.86, 3.581, 19.972], [8.355, 5.974, 20.274], [6.766, 10.055, 22.047], [3.264, 7.331, 22.246], [5.134, 6.201, 20.351], [2.136, 9.898, 15.6], [5.876, 5.292, 18.021], [4.217, 4.719, 16.914], [10.264, 2.089, 22.24], [3.609, 2.031, 19.243], [7.978, 9.292, 15.359], [6.765, 7.331, 22.244], [8.511, 4.847, 24.004], [1.428, 6.674, 17.286], [7.411, 8.534, 19.56], [5.235, 8.13, 16.918], [5.014, 2.405, 24.057], [3.261, 4.804, 22.051], [-0.213, 0.08, 19.918], [7.016, 0.813, 18.01], [6.762, 4.805, 22.049], [3.264, 2.082, 22.244], [5.012, 4.846, 24.007], [3.263, 3.553, 23.634], [8.516, 2.406, 24.06], [1.512, 0.97, 22.529], [1.691, 0.568, 20.413], [5.015, 7.656, 24.058], [6.765, 3.553, 23.632], [1.514, 4.848, 24.014], [4.836, 5.651, 12.525], [6.866, 0.683, 15.428], [2.791, 9.135, 19.971], [10.075, 6.412, 14.011], [0.384, 7.584, 15.888], [10.337, 4.372, 14.874], [7.527, 1.822, 13.698], [5.359, 7.654, 14.291], [10.253, 2.024, 19.406], [4.634, 0.36, 15.605], [2.971, 0.966, 14.268], [8.924, 1.455, 15.971], [10.314, 0.15, 13.742], [-0.086, 4.194, 19.698], [10.326, 9.83, 15.912], [8.011, 6.416, 14.571], [-0.114, 6.065, 18.289], [7.317, 2.3, 11.517], [9.625, 2.356, 14.038], [4.628, 1.121, 12.656]]}, "notes_on_the_results": {"known_limit": "Where our DFT code holds a lanthanide's 4f shell in the core, it uses pslibrary's PAW files with an added f projector. That projector was set by agreement with VASP, so a repeat in VASP isn't wholly independent. "}, "run_times": ["melt and quench of 2 cells with the learned potential PET-MAD, 64 runs (164 atoms): 3,923 to 6,856 s each on 4 vCPUs (AMD EPYC).", "r²SCAN relaxation in VASP, 127 runs (164 atoms): 1,276 to 7,498 s each on 16 vCPUs (AMD EPYC, Intel Xeon).", "HSE06 single point in VASP, 4 runs (164 atoms): 1,474 to 2,266 s each on 16 vCPUs (AMD EPYC)."]}